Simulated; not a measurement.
{"formula": "Sc8AsP3Te3", "space_group": "R-3m", "property": "plasma frequency and Fermi velocity", "method": {"name": "r²SCAN", "program": "The DFT code and BoltzTraP2 26.3.1", "known_error": "In our tests on 28 metals, its plasma frequencies missed the measured ones by 13% in the median and were mostly too high, most of all in the magnets Fe and FeSn, at 1.7 and 2.6 times the measured."}, "notes": ["BoltzTraP2 interpolated the bands from 489 irreducible k-points. The sums over the Fermi surface are at 300 K, without spin–orbit coupling. The plasma frequency is Drude's, unscreened. All electrons are taken to have one mean free path λ, which isn't calculated. Correlations that make electrons heavier are left out."], "structure": {"cell": {"a": 7.743, "c": 19.757}, "sites": [["Sc", "6c", 0, 0, 0.2656], ["Sc", "18h", 0.1621, 0.8379, 0.5953], ["As", "3a", 0, 0, 0], ["P", "9e", 0.5, 0, 0], ["Te", "9d", 0.5, 0, 0.5]], "relaxed_in": "r²SCAN", "starting_structure": "a calculated one from the Alexandria database"}, "values": {"plasma_frequency_eV": 2.47, "rms_fermi_velocity_1e5_m_per_s": 3.19, "resistivity_times_mean_free_path_1e-16_ohm_m2": 28.7, "lowest_plasma_frequency_eV": 1.46, "highest_plasma_frequency_eV": 2.84, "resistivity_times_mean_free_path_along_best_axis_1e-16_ohm_m2": 22.1, "resistivity_times_mean_free_path_along_worst_axis_1e-16_ohm_m2": 71.7}, "ground_state": {"method": "r²SCAN", "program": "dft", "energy_above_hull_meV_per_atom": 82, "magnetic_order": "none"}, "notes_on_the_results": {"notes": ["The plasma frequency is 2.84 eV in the ab plane and 1.46 along c, with a root mean square of 2.47. On their own k-mesh, these sums have 0.52 states per eV and atom at the Fermi level.", "The resistivity times λ is 22.1 × 10⁻¹⁶ Ω m² in the ab plane and 71.7 along c, with a harmonic mean of 28.7."]}, "run_times": {"this_property": ["r²SCAN single point with band energies, 7 runs (15 atoms, 5×5×5 k-mesh): from 5 s (bands at 32 k-points) to 68 s (bands at 489 k-points) on 16 vCPUs, summing to 2.9 min.", "BoltzTraP2, band interpolation and Boltzmann transport, 4 runs (15 atoms, 6 bands): from 2 s (32 irreducible k-points) to 4 s (489 irreducible k-points) on 4 vCPUs (Intel Xeon), summing to 10 s.", "Together these used 47 vCPU-minutes."]}}